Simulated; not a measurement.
{"formula": "Mg2Ni7", "space_group": "C2/m", "property": "orbital make-up of the electronic states", "method": {"name": "r²SCAN, with Löwdin's projections of the states", "program": "our DFT code", "known_error": "In our tests on 61 crystals, our DFT code and VASP agreed within 0.05 eV on a centre and 1 point on a share nine times in ten, but another choice of orbitals often changes a share by 10 to 60% of itself, and typically moves a centre by 0.1 eV, or by 0.3 for an early metal's d and 0.7 for a metal's p."}, "notes": ["Our DFT code projects the states on free atoms' orbitals, made orthogonal by Löwdin's method, and our own script averages over energy, so counts and shares are approximate.", "A shell's centre is the mean energy of the middle 80% of its filled states, over all its element's atoms, and its marks are the means around their 10% and 90% points. Its count includes its share of the bonds, so a formally empty shell has one too.", "Energies are from the Fermi level, and states are counted down to −12 eV. A shell may have gaps between its marks, so its centre is a mean and needn't be a level. Weight in a distant band can pull a mark far out, and the centre too.", "Densities of states are of both spins, and are converged to about 5%, except beside narrow peaks and in dips. Those at the Fermi level are averaged over about 0.1 eV, so beside a steep edge they take in its tail.", "The rest of the states lies in shells that aren't named, such as most elements' outer s, or in no orbital, as between the atoms. Most metals' empty p shells aren't projected on, so their neighbours' counts and shares take in part of that weight.", "The remaining notes are on the crystal's structure and ground state.", "r²SCAN can give a metal moments that are too large, or that the real one lacks, and can choose the wrong order."], "structure": {"cell": {"a": 4.626, "b": 8.024, "c": 6.115, "beta": 105.33}, "sites": [["Mg", "4i", 0.4099, 0, 0.7341], ["Ni", "2a", 0, 0, 0], ["Ni", "4e", 0.25, 0.25, 0], ["Ni", "8j", 0.1134, 0.1682, 0.3435]], "relaxed_in": "r²SCAN", "starting_structure": "a calculated one, made by putting other elements into a structure from the Materials Project or the Crystallography Open Database and relaxing it with the learned potential PET-OMat"}, "values": {"filled_shells": {"Ni 3d": {"electrons_per_atom": 8.9, "centre_eV": -1.99, "lower_mark_eV": -3.8, "upper_mark_eV": -0.6}}, "states_at_the_fermi_level_per_eV_per_atom": 0.78, "mean_states_per_eV_per_atom_in_ranges_from_the_fermi_level": {"−1.5 to 0 eV": 1.9, "−0.3 to 0 eV": 0.94, "0 to 0.3 eV": 0.84, "0 to 1.5 eV": 0.53}, "shares_at_the_fermi_level_percent": {"Ni 3d": 85, "the rest": 15}, "states_at_the_fermi_level_per_eV_per_atom_of_its_element": {"Ni 3d": 0.86}}, "ground_state": {"method": "r²SCAN", "program": "our DFT code", "energy_above_hull_meV_per_atom": 53, "magnetic_order": "ferromagnetic"}, "notes_on_the_results": {"notes": ["Within 1.5 eV of the Fermi level the density of states, per eV and atom and averaged over about 0.1 eV, is highest (2.57) at −0.85 eV. Within 1.5 eV of the Fermi level it is lowest (0.36) at the upper end of that range."]}, "run_times": {"this_property": ["Our DFT code, r²SCAN single point with density of states (9 atoms, 486 k-points, 3,179-point k-mesh for the density of states, spin-polarised): 98 s on 16 vCPUs (AMD EPYC)."]}}